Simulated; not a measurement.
{"formula": "NaNbSe2", "space_group": "P6_3/mmc", "property": "phonon spectrum", "method": {"name": "harmonic phonons by finite displacements in r²SCAN", "program": "The DFT code for the forces and phonopy 4.13 for the interpolation, with our own scripts for the force constants and sums", "known_error": "In our tests of r²SCAN on insulators without moments, the highest optical frequency at Γ, without any longitudinal shift, was typically 1.3% from the measured one (91 crystals) and the entropy at 298 K 1.2% (62), with nine in ten within about 6 and 4%, but one soft polar mode was 30% too low."}, "notes": ["The force constants are from frozen waves at 4 distinct wavevectors, on a superlattice that is at least 7 Å across.", "The LO–TO splitting is from Born charges and ε∞ found by perturbation theory with r²SCAN.", "The optical frequencies at Γ are without the shift of the longitudinal modes.", "On a superlattice under 10 Å across the displacements may be off by 5% or more, since it has few of the long waves on which they rest.", "The sums over the modes are given whether or not the crystal survives to each temperature, and leave out anharmonicity and thermal expansion.", "An instability between the calculated wavevectors could be missed, as could a weak one to a uniform strain.", "The Debye temperature is that of a Debye spectrum with the same mean frequency, and can lie far from the usual one, which rests on the sound waves.", "The dispersion's lines are in the reciprocal axes of the conventional cell, and run from Γ up to the wave that doubles the primitive cell. A point with * is interpolated, which is least sure for the lowest branches, and can make a real mode imaginary. At ζ = 0 the longitudinal modes have their shift for that direction. On a superlattice under 10 Å across, a low mode with * can be off by half or more, as one was in our test of HfVGe."], "structure": {"cell": {"a": 3.565, "c": 14.838}, "sites": [["Na", "2a", 0, 0, 0], ["Nb", "2b", 0, 0, 0.25], ["Se", "4f", "1/3", "2/3", 0.1395]], "relaxed_in": "r²SCAN", "starting_structure": "a calculated one from the Materials Project"}, "values": {"has_imaginary_modes": false, "highest_frequency_cm-1": 310, "optical_frequencies_at_gamma_cm-1": [42, 42, 73, 118, 118, 139, 139, 159, 159, 171, 171, 191, 210, 226, 260, 260, 260, 260, 267, 308, 309], "highest_longitudinal_frequency_at_gamma_cm-1": 310, "frequencies_at_zone_boundary_cm-1": {"A": [28, 28, 28, 28, 49, 49, 127, 127, 127, 127, 166, 166, 166, 166, 206, 206, 259, 259, 260, 260, 260, 260, 310, 310], "M": [92, 104, 126, 129, 131, 134, 148, 153, 156, 167, 171, 182, 185, 196, 199, 207, 214, 220, 250, 252, 253, 254, 261, 264], "L": [97, 97, 127, 127, 137, 137, 144, 144, 164, 164, 180, 180, 184, 184, 209, 209, 215, 215, 251, 251, 254, 254, 263, 263]}, "dispersion_cm-1": {"(ζ, 0, 0)": {"ζ = 0": [0, 0, 0, 42, 42, 73, 118, 118, 139, 145, 159, 159, 171, 171, 191, 210, 226, 260, 260, 260, 260, 267, 308, 309], "ζ = 1/8*": [34, 39, 55, 58, 64, 70, 120, 137, 141, 152, 157, 161, 173, 177, 181, 207, 220, 235, 259, 259, 261, 265, 301, 302], "ζ = 1/4*": [64, 78, 82, 84, 95, 108, 126, 147, 149, 163, 165, 169, 178, 184, 184, 208, 211, 215, 257, 257, 261, 263, 285, 286], "ζ = 3/8*": [85, 97, 111, 116, 122, 131, 135, 148, 154, 170, 179, 183, 183, 184, 195, 208, 213, 214, 254, 255, 255, 257, 269, 270], "ζ = 1/2": [92, 104, 126, 129, 131, 134, 148, 153, 156, 167, 171, 182, 185, 196, 199, 207, 214, 220, 250, 252, 253, 254, 261, 264]}, "(ζ, ζ, 0)": {"ζ = 0": [0, 0, 0, 42, 42, 73, 118, 118, 139, 145, 159, 159, 171, 171, 191, 210, 226, 260, 260, 260, 260, 267, 308, 309], "ζ = 1/6*": [80, 90, 90, 94, 101, 117, 133, 147, 150, 166, 167, 178, 181, 183, 188, 205, 211, 212, 254, 255, 261, 263, 279, 280], "ζ = 1/4*": [114, 119, 119, 122, 130, 136, 146, 159, 159, 172, 176, 180, 181, 189, 198, 204, 208, 212, 247, 249, 258, 259, 263, 265], "ζ = 1/3*": [121, 136, 136, 136, 142, 142, 155, 156, 156, 177, 177, 185, 185, 186, 197, 198, 198, 218, 246, 246, 255, 255, 257, 262], "ζ = 1/2": [92, 104, 126, 129, 131, 134, 148, 153, 156, 167, 171, 182, 185, 196, 199, 207, 214, 220, 250, 252, 253, 254, 261, 264]}, "(0, 0, ζ)": {"ζ = 0": [0, 0, 0, 42, 42, 73, 118, 118, 139, 139, 159, 159, 171, 171, 191, 226, 246, 260, 260, 260, 260, 267, 309, 310], "ζ = 1/8*": [7, 7, 13, 41, 41, 71, 118, 118, 138, 138, 160, 160, 170, 170, 192, 224, 248, 260, 260, 260, 260, 266, 309, 310], "ζ = 1/4*": [15, 15, 26, 38, 38, 66, 121, 121, 135, 135, 162, 162, 170, 170, 195, 219, 252, 260, 260, 260, 260, 265, 310, 310], "ζ = 3/8*": [22, 22, 34, 34, 38, 58, 124, 124, 131, 131, 164, 164, 168, 168, 200, 213, 256, 260, 260, 260, 260, 262, 310, 310], "ζ = 1/2": [28, 28, 28, 28, 49, 49, 127, 127, 127, 127, 166, 166, 166, 166, 206, 206, 259, 259, 260, 260, 260, 260, 310, 310]}}, "density_of_states": {"bin_width_cm-1": 20, "percent_of_modes": [0, 1, 2, 3, 5, 6, 11, 10, 14, 11, 12, 1, 14, 9, 2, 1]}, "mean_frequency_cm-1": 181, "mean_frequency_by_element_cm-1": {"Na": 172, "Nb": 204, "Se": 173}, "debye_temperature_of_the_mean_frequency_K": 347, "widest_gap_cm-1": 0, "zero_point_energy_meV_per_atom": 33.6, "vibrational_free_energy_meV_per_atom": {"50 K": 33, "100 K": 30, "200 K": 14, "298 K": -13, "600 K": -139, "1000 K": -365}, "vibrational_entropy_J_per_K_mol_atoms": {"50 K": 2.2, "100 K": 9.1, "200 K": 22.0, "298 K": 30.9, "600 K": 47.8, "1000 K": 60.4}, "isochoric_heat_capacity_J_per_K_mol_atoms": {"50 K": 5.5, "100 K": 14.7, "200 K": 21.5, "298 K": 23.3, "600 K": 24.5, "1000 K": 24.8}, "isochoric_specific_heat_at_298_K_J_per_g_K": 0.34, "mean_on_site_force_constant_N_per_m": {"Na": 42, "Nb": 260, "Se": 156}, "rms_displacement_along_one_axis_at_298_K_Å": {"Na": 0.117, "Nb": 0.069, "Se": 0.077}, "rms_displacement_along_one_axis_at_0_K_Å": {"Na": 0.067, "Nb": 0.034, "Se": 0.038}, "rms_displacement_by_axis_at_298_K_Å": {"Na": {"c": 0.108, "perpendicular to c": 0.121}, "Nb": {"c": 0.066, "perpendicular to c": 0.071}, "Se": {"c": 0.072, "perpendicular to c": 0.079}}}, "ground_state": {"method": "r²SCAN", "program": "dft", "energy_above_hull_meV_per_atom": 0, "magnetic_order": "none"}, "notes_on_the_results": {"notes": ["The zone's boundary is listed only where a wave doubles the cell. The softest mode there has 59% of its kinetic energy on Se and 36% on Nb, and moves the atoms mostly perpendicular to c.", "The spectrum has no gap wider than 6 cm⁻¹.", "The remaining notes are on the crystal's structure and ground state.", "At its size, the gap in r²SCAN is typically 20 to 40% too narrow, by our tests, and can be under half the real one."]}, "run_times": {"this_property": ["r²SCAN single point (8 atoms, 576 k-points): 17 s on 4 vCPUs (AMD EPYC).", "r²SCAN single point, 17 runs: from 14 s (8 atoms, 576 k-points) to 80 s (16 atoms, 288 k-points) on 16 vCPUs (AMD EPYC), summing to 12 min.", "r²SCAN DFPT permittivity and Born charges with their ground state (8 atoms, 243 k-points, further k-points of its own for the field's response): 15 s on 16 vCPUs (AMD EPYC).", "phonopy, phonon spectrum and thermal properties from given force constants (8 atoms): 2 s on 4 vCPUs (Intel Xeon).", "phonopy, phonon density of states from given force constants (8 atoms): 1 s on 4 vCPUs (Intel Xeon).", "phonopy, phonon dispersion from given force constants (8 atoms): 1 s on 4 vCPUs (Intel Xeon).", "Together these used 3.3 vCPU-hours."]}}